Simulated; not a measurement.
{"formula": "CsPuAu2Sb2", "space_group": "P-3m1", "property": "Mössbauer parameters", "of": {"nucleus": "197Au"}, "method": {"name": "r²SCAN+rVV10", "program": "dft", "known_error": "Those of linear gold(I) were 11 to 38% too small, and those of square-planar gold(III) up to 1.9 mm/s off, most of all where the measured one is near zero. These runs use the DFT code's usual PAW data, as the ground state did."}, "notes": ["The hyperfine field rests on the calculated magnetic order, leaves out its orbital and dipolar parts, which can be as large, and isn't given as a value. It has hardly been tested at this nucleus, and may be several times off.", "Spin–orbit coupling is left out, which can move the gradients at and beside Pu, Au and Sb. In our tests it moved some heavy elements' by next to nothing, and Bi's in Bi₂Se₃ by over half.", "The gradients are those of the magnetic state, whose order, uneven filling of the orbitals or slight distortion can give a site a gradient or an asymmetry that the structure's symmetry forbids.", "The line was fitted to shifts from −1.47 to +2.45 mm/s, so one outside that range may be further off.", "The remaining notes are on the crystal's structure and ground state.", "A partly filled 5f shell has several states in r²SCAN, and a calculation can end in one that is up to 0.1 eV per atom above the lowest, with another gap and another ranking of the magnetic orders. In our tests, r²SCAN's volumes for metals with moments on plutonium ran from 6% too small to 10% too large.", "The ground state's moments on plutonium are the spins alone, without the orbital moments that spin–orbit coupling brings. The real moments on plutonium, and their order, may be quite different, and in many such metals they vanish.", "DFT can miss strong correlation in the 5f bands of plutonium, so the real states at the Fermi level may be quite different.", "r²SCAN+rVV10 can give a metal moments that are too large, or that the real one lacks, and can choose the wrong order."], "caution": "The crystal's structure or ground state is in some doubt; see the notes after the results.", "structure": {"cell": {"a": 4.651, "c": 9.79}, "sites": [["Cs", "1a", 0, 0, 0], ["Pu", "1b", 0, 0, 0.5], ["Au", "2d", "1/3", "2/3", 0.3237], ["Sb", "2d", "1/3", "2/3", 0.714]], "relaxed_in": "r²SCAN+rVV10", "starting_structure": "a calculated one from the Alexandria database"}, "values": {"sites": {"Au": {"isomer_shift_mm_per_s": null, "quadrupole_splitting_mm_per_s": 3.93, "Vzz_1e21_V_per_m2": 37.0, "asymmetry": 0.02, "Vzz_axis": "along c", "contact_hyperfine_field_T": null}}}, "ground_state": {"method": "r²SCAN+rVV10", "program": "dft", "energy_above_hull_meV_per_atom": 0, "magnetic_order": "antiferromagnetic"}, "notes_on_the_results": {"notes": ["The parameters are for atoms at rest. Velocities are for the γ ray of 77.3 keV. The splitting has the sign of eQVzz, for the ground level's tabulated quadrupole moment Q of +547 mb (Stone, IAEA, INDC(NDS)-0833, 2021).", "At Au the isomer shift comes out as +3.52 mm/s.", "At Au the calculation gives a contact hyperfine field of size 15.1 T.", "The isomer shift is against a source in Pt, from the density at the nucleus by a straight line that is fitted to the measured shifts of 12 sites. It misses those by nearly a fifth of their range, so the shift isn't given as a value.", "The remaining notes are on the crystal's structure and ground state.", "The ground state's bands, in r²SCAN+rVV10, touch or overlap only slightly, and that functional can close a real gap."]}, "run_times": {"this_property": ["r²SCAN+rVV10 single point with electric field gradients, 3 runs (12 atoms, 512 k-points, spin-polarised): 5.7 to 6.0 min each on 16 vCPUs (Intel Xeon), summing to 17 min.", "r²SCAN+rVV10 search for the lowest filling of the orbitals with electric field gradients (12 atoms, 512 k-points, spin-polarised): 11 min on 16 vCPUs (Intel Xeon).", "r²SCAN+rVV10 single point with electric field gradients on a coarser k-mesh as a check, 3 runs (12 atoms, 240 k-points, spin-polarised): 3.3 to 4.0 min each on 16 vCPUs (Intel Xeon), summing to 11 min.", "r²SCAN+rVV10 search for the lowest filling of the orbitals with electric field gradients on a coarser k-mesh as a check (12 atoms, 240 k-points, spin-polarised): 9.0 min on 16 vCPUs (Intel Xeon).", "Together these used 13 vCPU-hours."]}}